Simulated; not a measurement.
{"property": "migration barrier, by several methods", "host": "In2O3", "host_structure": "bixbyite", "defect": "interstitial Ta", "charge": 5, "unpaired_electrons": 0, "definition": "The highest point of the lowest path that was found on which the guest can travel without end in at least one direction, counted from the defect's lowest form (a form is a relaxed local minimum), at a fixed charge and spin. As for diffusion in equilibrium, the path needn't pass through that form, though a guest that starts there has to get out of it first. The guest may take a host atom's site while that atom stays beside it (within 3.3 Å for the lowest form, unless the path has a lower one, and about 4.7 Å on the way, or 0.3 Å more in the larger cell). It leaves out the energy to form the defect, and any trapping at others. That path is r²SCAN's, for travel in all three dimensions. A rough first look in r²SCAN tried the charges +5, +4, +3 and +2, and set aside +4, +3 and +2, for which it had no lowest form that held its carriers. This one was taken as the only one left. It needn't be the stable one at a given Fermi level.", "in_every_method": "The structures are r²SCAN's, in fixed supercells on the host's r²SCAN lattice, and the other methods' values are at those. A method shares the doubts of those that it builds on. There is no zero-point, thermal or spin–orbit term, and the two functionals have no added dispersion term. The values are for supercells with no spin polarisation, and a state with opposite moments on two parts of the defect can be lower. A charged cell has a uniform background, and no correction, which would nearly cancel in a barrier.", "check_against_measurements": "The only measured barriers of interstitials in oxides were of H, Li and He in TiO₂, SnO₂ and In₂O₃. The methods agreed far better with each other than with those. The search can miss a lower form or path, which no later method would mend, and a measured barrier can include trapping or be along a harder direction.", "methods": [{"method": "r²SCAN", "program": "dft", "how": "Plane-wave PAW DFT, on the host's r²SCAN lattice, with the supercell fixed and all atoms free. Forms were relaxed from many starts and joined by climbing-image elastic bands, in r²SCAN at 420 eV, in 80 sites with one mean-value k-point. The search then went on from its low forms and hops in 320 sites with one mean-value k-point. In all it took 148 relaxations and 80 bands in r²SCAN. r²SCAN's barrier is from single points on the deciding structures, at 520 eV with 2×2×2 k-points. Those runs were made earlier, and aren't among the times below.", "known_error": "It missed 5 measured barriers in oxides by 0.42 eV on average (at worst 1.16 too low).", "doubts": ["Some of these results are doubtful; see the notes after them."], "barrier_eV": 1.67, "notes_on_the_results": {"doubts": ["In r²SCAN a form with the displaced host atom further from the guest, or the host further rearranged, lies up to 1.2 eV below the lowest compact form. It isn't the zero here, so the barrier may be too low by that much, or the defect may break up before it travels."]}}, {"method": "HSE06", "program": "dft", "how": "r²SCAN's value, plus the change from r²SCAN to HSE06 in self-consistent single points, in 80 sites at 520 eV with one mean-value k-point.", "known_error": "It missed 5 measured barriers in oxides by 0.44 eV on average (at worst 1.17 too low).", "barrier_eV": 1.58}, {"method": "RPA+ on r²SCAN's orbitals", "program": "dft", "how": "r²SCAN's value, plus the change from r²SCAN to exact exchange with random-phase correlation and a local short-range correction, evaluated once on r²SCAN's orbitals. That is for the whole cell of 80 sites at 500 eV, without the cores' correlation, at the one k-point (½, ½, 0).", "known_error": "It missed 5 measured barriers in oxides by 0.47 eV on average (at worst 1.16 too low). Another k-point moved its change by up to 0.24 eV in a test with a small gap, and by 0.03 or less in four others.", "barrier_eV": 1.62, "each_run_with_its_scf": ["22.8 minutes on 32 vCPUs, with 23 GiB", "26.4 minutes on 32 vCPUs, with 23 GiB"]}, {"method": "RPA+ on HSE06's orbitals", "program": "dft", "how": "HSE06's value, plus the change from HSE06 to exact exchange with random-phase correlation and a local short-range correction, evaluated once on HSE06's orbitals. That is for the whole cell of 80 sites at 500 eV, without the cores' correlation, at the one k-point (½, ½, 0).", "known_error": "It missed 5 measured barriers in oxides by 0.47 eV on average (at worst 1.16 too low). Other k-points moved its change by up to 0.05 eV in five hops in Si and Ge.", "barrier_eV": 1.61, "each_run_with_its_scf": ["23.9 minutes on 32 vCPUs, with 27 GiB", "26.3 minutes on 32 vCPUs, with 27 GiB"]}, {"method": "CCSD(T) embedded in RPA+", "program": "dft", "how": "The value in RPA+ on HSE06's orbitals, plus the change when coupled cluster with singles, doubles and perturbative triples replaces it for a region around the defect, in the same cell and at the same k-point. It keeps about 8 to 11 virtual natural orbitals for each occupied one, with an MP2 correction for more. The rest of the crystal stays in RPA+.", "known_error": "It missed 5 measured barriers in oxides by 0.46 eV on average (at worst 1.13 too low). A larger region or more virtual orbitals moved it by up to 0.03 eV in five simple closed-shell hops.", "why_null": "It wasn't run, since a region of whole shells, with all the nearest neighbours of the atoms that change, would have over about 48 occupied orbitals, the limit that was set for these machines' memory.", "barrier_eV": null}], "structures": {"about": "r²SCAN's places in the smaller cell, in Å, of the atoms near the change, at the minimum and then at the saddle, where like atoms are paired by nearness. The saddle needn't lie beside the minimum, so the arrows needn't show a single hop, and an atom's periodic image may be nearer to the guest than the place that is shown.", "unit_cell_ang": [[10.157, 0.0, 0.0], [0.0, 10.157, 0.0], [0.0, 0.0, 10.157]], "supercell_ang": [[0.0, 10.157, 0.0], [10.157, 0.0, 0.0], [0.0, 0.0, -10.157]], "atoms": ["Ta 0.00 0.00 0.00 → 0.35 -0.27 -0.76", "O 1.85 -1.47 -2.78 → 1.40 -1.11 -2.25", "In 1.53 -1.53 2.13 → 0.88 -0.86 2.06", "O 1.57 1.06 -0.48 → 1.53 1.15 -0.42", "O -0.76 0.79 1.54 → -0.63 0.62 1.60", "O -0.57 0.71 -1.68 → -0.50 0.72 -2.18", "O -1.14 -1.52 -0.39 → -1.06 -1.54 -0.43", "O -0.55 -1.88 2.47 → -0.66 -2.00 2.64", "O 1.42 -1.44 0.00 → 1.65 -1.47 0.21", "O 1.93 0.55 2.42 → 2.11 0.68 2.53", "In 3.07 -0.46 -1.28 → 3.27 -0.48 -1.21", "In 0.50 -0.59 -4.23 → 0.41 -0.52 -4.19", "In 0.38 -2.75 -1.70 → 0.13 -3.00 -1.89", "O 1.76 -3.74 1.87 → 1.77 -3.98 1.93", "In 2.71 -3.05 -4.13 → 2.78 -3.20 -4.29", "O 1.47 -1.81 4.43 → 1.46 -1.84 4.62", "O 3.87 -1.46 2.28 → 4.07 -1.43 2.35", "O -0.92 -1.79 -3.18 → -1.01 -1.84 -3.23", "O 1.44 -4.23 -2.72 → 1.50 -4.14 -2.82", "In 3.19 -0.31 4.03 → 3.16 -0.42 4.02", "In 0.31 -3.53 3.69 → 0.41 -3.54 3.62", "In 3.58 -3.21 0.93 → 3.40 -3.05 1.01", "In -2.31 -0.57 -1.95 → -2.39 -0.59 -1.94", "O 4.19 0.49 -2.77 → 4.15 0.47 -2.79", "In 0.50 2.65 -1.52 → 0.49 2.72 -1.53", "In 0.58 1.78 3.57 → 0.58 1.83 3.59", "In -2.09 -0.52 3.17 → -2.11 -0.48 3.16", "O 1.83 0.94 -4.96 → 1.80 0.91 -4.92"]}, "run_times": ["r²SCAN single point, in the DFT code, 2 runs (81 atoms): 9 to 11 s each on 16 vCPUs (AMD EPYC).", "HSE06 single point, in the DFT code, 2 runs (81 atoms): 54 to 63 s each on 16 vCPUs (AMD EPYC).", "RPA+ single point on r²SCAN's orbitals, in the DFT code, 2 runs (81 atoms): 1,366 to 1,588 s each on 32 vCPUs (AMD EPYC).", "RPA+ single point on HSE06's orbitals, in the DFT code, 2 runs (81 atoms): 1,438 to 1,579 s each on 32 vCPUs (AMD EPYC)."]}